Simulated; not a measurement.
{"formula": "Cr3B4", "space_group": "Immm", "property": "dilute substitutional solute", "of": {"solute": "Sb"}, "method": {"name": "r²SCAN supercell, relaxed in a fixed cell and corrected for its strain", "program": "dft", "known_error": "In pure non-magnetic metals, plain r²SCAN missed 22 measured heats of solution by 0.13 eV on average and up to 0.5, 32 changes of volume by 0.6 Å³ and up to 3.8, with transition metals' the worst, and 18 bindings with a vacancy by 0.07 eV and up to 0.2, and all three heats at saturation were 0.3 to 0.7 eV too high; no compound was checked; no magnet was checked in this functional."}, "notes": ["One atom of Sb took the place of one of Cr or B in an antiferromagnetic supercell of 84 atoms that repeats every 9.1 Å, and the atoms were relaxed in the fixed cell. Each of four unlike sites was calculated.", "An element's sites are numbered in the order in which the structure lists them.", "The remaining notes are on the crystal's structure and ground state.", "r²SCAN puts the magnetic metals Cr, Fe and Co too low in energy beside many of their compounds, so one that has been made can seem unstable, most of all where that element is among its competing phases.", "r²SCAN can give a metal moments that are too large, or that the real one lacks, and can choose the wrong order."], "caution": "The crystal's structure or ground state is in some doubt; see the notes after the results.", "values": {"replaces": "Cr", "site": ["Cr", "4j", 0.5, 0, 0.1853], "heat_of_solution_from_its_element_eV": 5.0, "chemical_potential_of_the_replaced_atom_for_that_heat_from_its_element_eV": -0.64, "heat_of_solution_at_saturation_eV": 5.0, "change_of_volume_Å3_per_solute_atom": 10.8}, "structure": {"cell": {"a": 2.913, "b": 3.066, "c": 12.849}, "sites": [["Cr", "2a", 0, 0, 0], ["Cr", "4j", 0.5, 0, 0.1853], ["B", "4i", 0, 0, 0.4337], ["B", "4j", 0.5, 0, 0.3592]], "relaxed_in": "r²SCAN", "starting_structure": "a measured one from the Crystallography Open Database"}, "ground_state": {"method": "r²SCAN", "program": "dft", "energy_above_hull_meV_per_atom": 11, "magnetic_order": "antiferromagnetic"}, "notes_on_the_results": {"notes": ["Its heat of solution on Cr2 is 5.00 eV, counted from rhombohedral Sb (space group R-3m). That is for the growth of the host that favours the solute most, with a chemical potential, counted from the element at 0 K, of −0.64 eV for Cr, in equilibrium with solid CrB from the Materials Project and solid CrB₂ from the Materials Project. The heat would be 7.09 eV on Cr1, 7.15 eV on B2 and 8.65 eV on B1, in the growth that favours each. None of the compounds of Sb that were calculated would form first in that growth, so the heat at saturation is the same. The higher the heat at saturation, the less dissolves.", "With the Sb on Cr2, relaxing moves the nearest atoms: 7 B by 0.10 to 0.21 Å outwards. The Sb ends 0.18 Å off the site, and as nearest neighbours has 7 B at 2.26 to 2.40 Å and 4 Cr at 2.62 Å. By the cell's stress and the host's bulk modulus, each atom of Sb would swell the crystal by 10.8 Å³, or 132% of a mean atom's volume. For the fixed cell's strain, 0.08 eV has been taken off its energy there. For a large misfit, larger cells changed the heats by up to 0.2 eV in our three tests, and may change them by more. The Sb itself has next to no moment. The cell has a net moment of 2.46 μB.", "On Cr1 the Sb would change the volume by +12.4 Å³, and has 12 B at 2.40 to 2.50 Å and 4 Cr at 2.72 to 2.75 Å. On B2 it would change the volume by +21.7 Å³, and has 2 B at 2.09 Å and 5 Cr at 2.31 to 2.42 Å.", "With the Sb on B1, a check fails. It changes the moments of atoms over 5.1 Å away by up to 0.5 μB, so the supercell has left the crystal's magnetic state. That bears only on a much dearer site's figure.", "No site between the atoms was calculated. Each cell was relaxed again after the Sb had been pushed 0.3 Å off its place, so that no symmetry could hold it. That gained no more than 0.02 eV. A lower form may still have been missed. Zero-point motion and the entropy of vibrations are left out.", "The remaining notes are on the crystal's structure and ground state.", "In its magnetic order, a distortion strains the crystal by up to 0.5%, which is averaged out in the structure that is given."]}, "run_times": {"this_property": ["Choice of a supercell: 2 s on 16 vCPUs (AMD EPYC).", "r²SCAN single point (14 atoms, 1,296 k-points, spin-polarised): 1.8 min on 16 vCPUs (AMD EPYC).", "r²SCAN single point, 6 runs (spin-polarised): from 93 s (14 atoms, 1,296 k-points) to 7.4 min (84 atoms, 216 k-points) on 16 vCPUs (AMD EPYC), summing to 29 min.", "r²SCAN relaxation in a fixed cell, 12 runs (84 atoms, 24 k-points, spin-polarised): from 47 s (5 steps) to 3.3 min (6 steps) on 16 vCPUs (AMD EPYC), summing to 25 min.", "Together these used 15 vCPU-hours.", "Its runs, timed or not, include those on the perfect crystal, but not any shared ones behind its elements' energies and its competing phases."]}}